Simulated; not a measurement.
{"formula": "BeS", "space_group": "F-43m", "property": "Seebeck coefficient against doping and temperature", "of": {"carriers": "electrons"}, "method": {"name": "Boltzmann equation at a constant relaxation time, on HSE06's bands with spin–orbit coupling, as our own script fitted them to its levels and r²SCAN's", "program": "The DFT code and BoltzTraP2 26.3.1", "known_error": "In our only tests with gaps over 1 eV in r²SCAN, on three oxides and TiCoSb, whose gaps reach 2.2 eV, it fell short of all 14 measured coefficients, typically by a third."}, "notes": ["BoltzTraP2 interpolated the bands from 173 k-points that symmetry leaves distinct, and misses further points near the edges by about 1 meV.", "Each mass is that of one parabolic band with as many electrons and the same conductivity or Seebeck coefficient.", "While one sign of carrier conducts, the coefficient depends on how the relaxation time changes with energy, and not on its length. The second set of values has scattering in proportion to the density of states, which in doped crystals missed measurements by more, nearly always falling short, and sometimes had the wrong sign.", "The highest power factor is sought among the dopings of 10¹⁷ to 10²¹ per cm³ that give the coefficient the carriers' own sign, and leave the Fermi level within 0.5 eV of the gap.", "Doping only moves the Fermi level in the static crystal's bands, which is crude at 10²¹ per cm³. Phonon drag and polarons are left out, and whether the crystal can be so doped or so heated isn't calculated.", "The remaining notes are on the crystal's structure and ground state.", "The gap in r²SCAN is typically 20 to 30% too narrow, by our tests."], "values": {"net_doping_per_cm3": [1e+18, 1e+19, 1e+20, 1e+21], "seebeck_coefficient_microvolt_per_K": {"300 K": [-468, -273, -105, -26], "600 K": [-558, -361, -175, -52], "900 K": [-611, -414, -223, -76]}, "seebeck_coefficient_with_scattering_by_density_of_states_microvolt_per_K": {"300 K": [-418, -227, -74, -14], "600 K": [-509, -313, -134, -28], "900 K": [-562, -364, -176, -43]}, "conductivity_over_relaxation_time_1e18_per_ohm_m_s": {"300 K": [0.078, 0.78, 7.6, 67], "600 K": [0.076, 0.76, 7.4, 67], "900 K": [0.074, 0.74, 7.3, 66]}, "fermi_level_above_the_conduction_band_bottom_eV": {"300 K": [-0.08, -0.01, 0.09, 0.41], "600 K": [-0.21, -0.08, 0.06, 0.41], "900 K": [-0.36, -0.18, 0.02, 0.4]}, "conductivity_mass_in_electron_masses": {"300 K": [0.36, 0.36, 0.37, 0.42], "600 K": [0.37, 0.37, 0.38, 0.42], "900 K": [0.38, 0.38, 0.39, 0.43]}, "seebeck_mass_in_electron_masses": {"300 K": [0.82, 0.82, 0.82, 0.87], "600 K": [0.82, 0.82, 0.83, 0.87], "900 K": [0.83, 0.83, 0.84, 0.88]}, "highest_power_factor_over_relaxation_time_1e10_W_per_m_K2_s": {"300 K": 8.6, "600 K": 24, "900 K": 43}, "doping_at_that_power_factor_per_cm3": {"300 K": 7e+19, "600 K": 2e+20, "900 K": 3e+20}, "seebeck_coefficient_at_that_power_factor_microvolt_per_K": {"300 K": -131, "600 K": -135, "900 K": -134}, "gap_of_these_bands_eV": 4.05}, "structure": {"cell": {"a": 4.869}, "sites": [["Be", "4a", 0, 0, 0], ["S", "4c", 0.25, 0.25, 0.25]], "relaxed_in": "r²SCAN", "starting_structure": "a measured one from the Crystallography Open Database"}, "ground_state": {"method": "r²SCAN", "program": "dft", "energy_above_hull_meV_per_atom": 0, "magnetic_order": "none"}, "notes_on_the_results": {"notes": ["The bands are r²SCAN's, corrected by a fit to HSE06's own levels at 64 k-points. Near the edges the fit misses a point that is left out of it by about 1 meV, on average.", "The bands have a gap of 4.05 eV, against a gap of 3.56 eV in r²SCAN with spin–orbit coupling.", "Within 0.3 eV of their bottom, the conduction bands have minima at X (3 valleys). Valleys with a barrier of under 15 meV between them count as one."]}, "run_times": {"this_property": ["r²SCAN+SOC single point with band energies, 4 runs (2 atoms, 7×7×7 k-mesh): from 3 s (bands at 16 k-points) to 8 s (bands at 87 k-points) on 4 vCPUs, summing to 21 s.", "Gaussian-process model of a hybrid's correction to the bands, 3 runs: 1 s each on 4 vCPUs (Intel Xeon), summing to 3 s.", "HSE06+SOC single point with band energies, 2 runs (2 atoms, 6×6×6 k-mesh, light settings): 51 s (bands at 20 k-points) and 68 s (bands at 28 k-points) on 16 vCPUs (AMD EPYC).", "BoltzTraP2, band interpolation and Boltzmann transport (2 atoms, 8 bands, 173 irreducible k-points): 12 s on 4 vCPUs (Intel Xeon).", "BoltzTraP2, band interpolation and search for valleys (2 atoms, 8 bands, 173 irreducible k-points): 8 s on 4 vCPUs (Intel Xeon).", "Together these used 35 vCPU-minutes."]}}